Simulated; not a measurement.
{"formula": "MgZn3S4", "space_group": "I-42m", "property": "point defect", "of": {"defect": "Mg on Zn's site", "site": ["Zn", "4d", 0, 0.5, 0.25]}, "method": {"name": "DD-RSH-CAM supercell at one k-point, with the atoms held where r²SCAN left them after a search in PBEsol, and corrected for its size", "program": "VASP 6.6.1, with our DFT code for the band gap and the permittivities, and pydefect 0.10.1 for the correction"}, "notes": ["An electron that might trap itself beside it wasn't sought. Only the nearest neighbours are listed, so longer bonds may be left out.", "The remaining notes are on the crystal's structure and ground state.", "The gap in r²SCAN is typically 20 to 30% too narrow, by our tests."], "values": {"host_band_gap_eV": 4.41, "stable_charges": [0], "transition_levels": []}, "structure": {"cell": {"a": 5.459, "c": 10.907}, "sites": [["Mg", "2a", 0, 0, 0], ["Zn", "2b", 0, 0, 0.5], ["Zn", "4d", 0, 0.5, 0.25], ["S", "8i", 0.2423, 0.2423, 0.3718]], "relaxed_in": "r²SCAN", "starting_structure": "a calculated one from the Alexandria database"}, "ground_state": {"method": "r²SCAN", "program": "our DFT code", "energy_above_hull_meV_per_atom": 17, "magnetic_order": "none"}, "notes_on_the_results": {"notes": ["Charges from +2 to −2 were calculated, in a supercell of 48 atoms whose images lie 10.2 Å apart. There, at one mean-value k-point, away from Γ, VASP relaxed 17 defect structures with PBEsol, and then, with r²SCAN, the best at each charge that the defect held. A relaxation stops, often at its first step in the second functional, once it is predicted to gain under 4 meV more in the first or 8 meV in the second, and that gain is counted. One that runs out of steps may have up to 50 meV left. The size correction (after Kumagai and Oba) uses a static permittivity of 7.9 to 8.0 by axis. Of two sites it is on the one that is lowest at a charge of 0, by 0.05 eV in PBEsol. Its other charges were started only there, and on another site its levels may differ.", "VASP then ran DD-RSH-CAM on two of the defect's structures and on the perfect cell, with the atoms held. Those are the states that were stable in r²SCAN or might become so, and the hybrid hasn't tested any other charge. The valence-band top is the perfect cell's highest level, moved by r²SCAN's step from its k-point to the true top, and the gap of 4.4 eV is DD-RSH-CAM's by our DFT code. DD-RSH-CAM's share of exact exchange falls from 100% at short range to 20% at long range, which is the inverse of the crystal's electronic permittivity, and is half way between at 0.4 Å.", "The defect is neutral at every Fermi level, with no level found in the gap. No positive state was found to be stable in the gap (though the crossing (+2/0) lies only 0.01 eV inside the valence band). No negative state was found to be stable in the gap.", "Counting from the valence-band top, the study from r²SCAN's energies, in HSE06's gap of 3.6 eV, has no level in the gap.", "At a charge of 0, it has 4 S at 2.41 Å, where Zn had 4 S at 2.34 Å."], "on_the_method": {"known_error": "This sort of defect wasn't checked systematically, but donors' levels deeper than 0.1 eV were 0.4 eV from measured ones on average, and anion vacancies' 0.2 eV."}}, "run_times": {"this_property": ["Our DFT code, r²SCAN DFPT permittivity and Born charges with their ground state (8 atoms, 5×5×5 k-mesh, further k-points of its own for the field's response): 6 s on 16 vCPUs (AMD EPYC).", "Our DFT code, RPA@r²SCAN dielectric matrix at one q-point with its ground state (8 atoms, 4 k-points, 678 empty bands, 150 eV screening cutoff): 18 s on 16 vCPUs (Intel Xeon).", "Our DFT code, DD-RSH-CAM single point (8 atoms, 75 k-points): 23 s on 16 vCPUs (AMD EPYC).", "Our DFT code, r²SCAN single point (8 atoms, 75 k-points): 7 s on 4 vCPUs (AMD EPYC).", "Our DFT code, HSE06 single point (8 atoms, 75 k-points): 20 s on 16 vCPUs (AMD EPYC).", "Our DFT code, r²SCAN single point with band energies (8 atoms, 147 k-points, bands at 4 k-points): 10 s on 4 vCPUs (AMD EPYC).", "Our DFT code, r²SCAN DFPT Γ-point phonons, permittivity and Born charges with their ground state (8 atoms, 5×5×5 k-mesh, further k-points of its own for the field's response): 21 s on 16 vCPUs (AMD EPYC).", "pydefect, finite-size charge corrections, 16 runs: 2 to 4 s each on 4 vCPUs, summing to 37 s.", "Its runs, timed or not, include those on the perfect crystal, and the semilocal search for the defect's structures."]}}